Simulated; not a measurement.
{"formula": "Ti3AuH3", "space_group": "Pm-3n", "property": "surface energy and work function", "of": {"face": "(1 1 0)", "terminations": ["Au, with TiH at 0.93 Å beneath it as cut", "TiH, with TiH at 0.93 Å and TiH at 1.86 Å beneath it as cut"]}, "method": {"name": "r²SCAN on a slab", "program": "dft", "known_error": "In our r²SCAN tests, work functions were 0.2 eV too low on average and up to 0.7 (37 faces of 16 crystals), and five elements' mean surface energies within 21% of measurement; compounds' are untested."}, "notes": ["The surface stress is rough: in our test on one face of a metal, it went from 0.8 to 1.9 N/m with the mesh and the thickness.", "The slab's two sides differ, so its energy and stress are their means, and any pair of numbers is in the order of the terminations.", "The slab is bare and stoichiometric. A learned potential (PET-OMat) chose its cut and starting positions, from which r²SCAN relaxed it, with its middle held. A reconstruction may have been missed, and no other thickness was tried.", "The values leave out spin–orbit coupling."], "values": {"mean_surface_energy_J_per_m2": 2.09, "work_function_eV": [4.55, 3.28], "mean_tensile_surface_stress_averaged_over_directions_N_per_m": 1.3, "outer_atoms_move_out_from_slab_middle_A": [{"Au": -0.27}, {"Ti": -0.27, "H": 0.38}]}, "structure": {"cell": {"a": 5.269}, "sites": [["Ti", "6c", 0.25, 0, 0.5], ["Au", "2a", 0, 0, 0], ["H", "6d", 0.25, 0.5, 0]], "relaxed_in": "r²SCAN", "starting_structure": "a calculated one from the Materials Project", "slab": {"atoms": 42, "thickness_A": 11.2, "surface_cell": {"a": 5.27, "b": 7.45, "gamma": 90.0}}}, "ground_state": {"method": "r²SCAN", "program": "dft", "energy_above_hull_meV_per_atom": 0, "magnetic_order": "none"}, "notes_on_the_results": {"notes": ["The cut breaks 30.6 Ti–Au (2.95 Å), 25.5 Ti–Ti (2.63 to 3.23 Å) and 10.2 Ti–H (1.86 Å) bonds per nm², for the two new faces together.", "Another cut of this face gives 2.06 J/m²."]}, "run_times": {"this_property": ["The learned potential PET-OMat, first guess at the structure, which DFT may not use (14 atoms): 13 s on 4 vCPUs (AMD EPYC).", "The learned potential PET-OMat, screening and relaxations of candidate slabs, 3 runs (at most 112 atoms): from 61 s (1 face) to 2.4 min (8 faces) on 16 vCPUs, summing to 4.5 min.", "r²SCAN relaxation in a fixed cell, 5 runs (cell with vacuum): from 26 s (28 atoms, 49 k-points, 5 steps) to 1.7 min (70 atoms, 20 k-points, 11 steps) on 16 vCPUs (AMD EPYC), summing to 4.2 min.", "r²SCAN single point, 6 runs: from 18 s (28 atoms, 832 k-points) to 76 s (56 atoms, 64 k-points, cell with vacuum) on 16 vCPUs (AMD EPYC), summing to 4.7 min.", "r²SCAN single point, 3 runs (14 atoms): from 25 s (1,573 k-points) to 2.1 min (1,488 k-points) on 4 vCPUs (AMD EPYC), summing to 3.7 min.", "Together these used 3.8 vCPU-hours.", "These runs were for 5 cuts of its faces together."]}}